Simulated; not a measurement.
{"formula": "Hf4NiIr3", "space_group": "I4/mmm", "property": "Mössbauer parameters", "of": {"nucleus": "193Ir"}, "method": {"name": "r²SCAN", "program": "dft", "known_error": "These runs use the DFT code's usual PAW data, as the ground state did."}, "notes": ["The hyperfine field rests on the calculated magnetic order, leaves out its orbital and dipolar parts, which can be as large, and isn't given as a value. It has hardly been tested at this nucleus, and may be several times off.", "Spin–orbit coupling is left out, which can move the gradients at and beside Hf and Ir. In our tests it moved some heavy elements' by next to nothing, and Bi's in Bi₂Se₃ by over half.", "The gradients are those of the magnetic state, whose order, uneven filling of the orbitals or slight distortion can give a site a gradient or an asymmetry that the structure's symmetry forbids."], "caution": "The crystal's structure or ground state is in some doubt; see the notes after the results.", "values": {"sites": {"Ir1": {"isomer_shift_mm_per_s": 2.28, "quadrupole_splitting_mm_per_s": 1.93, "Vzz_1e21_V_per_m2": 12.5, "asymmetry": 0, "Vzz_axis": "along c", "contact_hyperfine_field_T": null}, "Ir2": {"isomer_shift_mm_per_s": 1.71, "quadrupole_splitting_mm_per_s": -1.3, "Vzz_1e21_V_per_m2": -8.42, "asymmetry": 0, "Vzz_axis": "along c", "contact_hyperfine_field_T": null}}, "mean_isomer_shift_mm_per_s": 1.9}, "structure": {"cell": {"a": 4.582, "c": 13.123}, "sites": [["Hf", "8g", 0, 0.5, 0.1229], ["Ni", "2a", 0, 0, 0], ["Ir", "2b", 0, 0, 0.5], ["Ir", "4e", 0, 0, 0.234]], "relaxed_in": "r²SCAN", "starting_structure": "a calculated one from the Alexandria database"}, "ground_state": {"method": "r²SCAN", "program": "dft", "energy_above_hull_meV_per_atom": 75, "magnetic_order": "ferromagnetic", "kind_of_order_is_decided_in_this_method": false}, "notes_on_the_results": {"notes": ["The parameters are for atoms at rest. Velocities are for the γ ray of 73 keV. The splitting has the sign of eQVzz, for the ground level's tabulated quadrupole moment Q of +751 mb (Stone, IAEA, INDC(NDS)-0833, 2021). A site's number counts its element's sites in the structure's order.", "At Ir1 the calculation gives a contact hyperfine field of +2.5 T, counted as positive along the crystal's net spin moment.", "At Ir2 the calculation gives a contact hyperfine field of +15.9 T, counted as positive along the crystal's net spin moment.", "By Löwdin's projections in the DFT code, Ir1's d orbitals hold 7.97 electrons, and dxy + dx²−y² − (dxz + dyz)/2 − dz² is −0.06, with z along the axis of Vzz; Ir2's d orbitals hold 8.00 electrons, and dxy + dx²−y² − (dxz + dyz)/2 − dz² is −0.02, with z along the axis of Vzz. These counts move charge from anions to cations, so they compare only between sites with like neighbours, and to about 0.03 electron. A positive imbalance makes Vzz more positive, but uneven p orbitals, which aren't counted, often outweigh it.", "The isomer shift is against Ir metal, from the density at the nucleus by a straight line that is fitted to the measured shifts of 7 sites. So few sites make the known error itself unsure, and five of them are complex ions, which we calculated in salts of our own choice.", "The remaining notes are on the crystal's structure and ground state.", "The magnetic order is undecided, since the lowest states are too close to rank with confidence. DFT often gives a metal weak moments that the real one lacks, so this one's may not be real."]}, "run_times": {"this_property": ["r²SCAN single point with electric field gradients (8 atoms, 3,087 k-points, spin-polarised): 59 s on 16 vCPUs (Intel Xeon).", "r²SCAN single point with electric field gradients on a coarser k-mesh as a check (8 atoms, 1,600 k-points, spin-polarised): 1.7 min on 16 vCPUs (Intel Xeon).", "r²SCAN single point (8 atoms, 800 k-points, spin-polarised): 2.8 min on 4 vCPUs (Intel Xeon).", "Together these used 54 vCPU-minutes."]}}